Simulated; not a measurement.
{"formula": "Y2ScSbO7", "space_group": "Imma", "property": "lattice thermal conductivity", "of": {"temperature_K": 600}, "method": {"name": "the phonons' Boltzmann equation with three-phonon, four-phonon and isotope scattering, and wave-like tunnelling between branches, on forces from r²SCAN", "program": "The DFT code, phono3py 4.13 and FourPhonon 1.3, with our own scripts for the force constants", "known_error": "In our tests near 300 K, some in PBEsol, crystals that were too anharmonic for this method or had imaginary modes came out at 0.3 to 4 times the measured value."}, "notes": ["The crystal is taken as perfectly ordered, and any mixing of its elements on one kind of site, as in a solid solution, would usually lower the conductivity, and greatly if their masses differ widely.", "An element's sites are numbered in the order in which the structure lists them.", "Wavevectors q are in the reciprocal axes of the conventional cell.", "The values leave out spin–orbit coupling.", "The remaining notes are on the crystal's structure and ground state.", "The gap in r²SCAN is typically 20 to 30% too narrow, by our tests."], "caution": "Some of these results are doubtful; see the notes after them.", "structure": {"cell": {"a": 7.274, "b": 7.374, "c": 10.327}, "sites": [["Y", "4a", 0, 0, 0], ["Y", "4c", 0.25, 0.25, 0.25], ["Sc", "4d", 0.25, 0.25, 0.75], ["Sb", "4b", 0, 0, 0.5], ["O", "4e", 0, 0.25, 0.1293], ["O", "4e", 0, 0.25, 0.4281], ["O", "4e", 0, 0.25, 0.8495], ["O", "16j", 0.2006, 0.0291, 0.6255]], "relaxed_in": "r²SCAN", "starting_structure": "a guess, made by putting other elements into another crystal's structure, and relaxing or resizing it with learned potentials"}, "values": {"conductivity_W_per_m_K": null}, "ground_state": {"method": "r²SCAN", "program": "dft", "energy_above_hull_meV_per_atom": 0, "magnetic_order": "none"}, "notes_on_the_results": {"notes": ["The conductivity isn't settled, since at 600 K the calculated widths of its phonons are on average 11.1% of their frequencies, and we trust this perturbation theory only up to 8%. The fitted force constants give no imaginary phonon.", "The solution itself came to 1.72 W/(m K), as a mean over directions. That and the figures below may be far off, and count as no values. In our tests, crystals that were too anharmonic mostly came out at 0.4 to 0.9 times their measured conductivities, but CuI at 4 times. The force constants were fitted to the forces in 64 randomly displaced supercells, with Born charges found by perturbation theory with r²SCAN.", "By direction, the solution came to 1.78 W/(m K) along a, 1.84 along b and 1.55 along c.", "The heat capacity is 3.05 MJ/(m³ K). In displacements as large as classical thermal motion's, the cubic forces are 19% of the harmonic ones. The strongest bonds set that figure, which says little of a loosely held atom. Over all the modes, most of which carry little heat, the phonons' widths are on average 11.1% of their frequencies. Four-phonon collisions make 22% of the scattering of those that carry the heat.", "Half of the heat is carried by phonons below 65 cm⁻¹, and nine tenths below 459, in a spectrum that reaches 821. Half is carried by free paths of over 6.2 nm, in modes that hold 0.42% of the heat capacity. Half is carried by phonons that are faster than 3.7 km/s, and half by those that live longer than 1.1 ps. These medians follow whichever modes still carry the heat, so more scattering can raise them.", "By frequency, in steps of 100 cm⁻¹ from zero, the shares of the heat are 61, 15, 6, 5, 4, 3 and 4%, with 3% above 700. By branch, counted from the lowest at each wavevector, the first 6 carry 18, 34, 3, 1, 3 and 7%, and the other 60 together 33%.", "These are the 8 modes with the largest shares of the heat on this mesh of 250 wavevectors, each with its number of equivalent wavevectors, its frequency, speed and lifetime, and their joint share: branch 2 at q = (0, 1/5, 0), ×2, 40 cm⁻¹, 4.0 km/s, 16 ps, 7.3%; branch 2 at q = (1/5, 0, 0), ×2, 41 cm⁻¹, 4.2 km/s, 15 ps, 7.3%; branch 2 at q = (0, 1/5, 1/5), ×4, 47 cm⁻¹, 3.9 km/s, 8.2 ps, 5.4%; branch 2 at q = (1/5, 0, 1/5), ×4, 48 cm⁻¹, 3.9 km/s, 5.2 ps, 3.6%; branch 2 at q = (0, 0, 1/5), ×2, 28 cm⁻¹, 4.2 km/s, 10 ps, 3.1%; branch 1 at q = (0, 1/5, 1/5), ×4, 46 cm⁻¹, 3.7 km/s, 5.0 ps, 3.1%; branch 1 at q = (0, 0, 1/5), ×2, 26 cm⁻¹, 4.0 km/s, 11 ps, 3.0%; branch 6 at q = (1/5, 1/5, 1/5), ×8, 104 cm⁻¹, 5.9 km/s, 1.1 ps, 2.9%. The modes nearest Γ also stand for the longer waves that the mesh misses, so their shares, and those of the lowest frequencies, depend on the mesh. The four-phonon rates are sampled at random, so the lifetime and share of a mode that is scattered mostly that way can be far off.", "It would be 26% higher without four-phonon scattering, the same with one isotope of each element, and the same by relaxation times. Tunnelling between modes gives 49% of it, or 0.85 W/(m K), which is left out of the shares of the heat above. Our own correction for the longest sound waves, which phono3py's mesh samples poorly, gives 10% of the conductivity. In grains of 100 nm, whose walls scatter every phonon, it is 1.59 W/(m K), or 92% as much. That includes 0.85 W/(m K) of tunnelling, which was calculated again with the walls' scattering added to the modes' widths. Of the heat in those grains, tunnelling aside, half is carried below 85 cm⁻¹ and nine tenths below 516, and the lowest three branches carry 48%. With tunnelling, the conductivity within such a grain is 1.63 W/(m K) along a, 1.68 along b and 1.46 along c. Tunnelling isn't calculated again for the mean values without four-phonon scattering and with one isotope of each element, but is held at 0.85 W/(m K).", "By the fitted force constants, the lowest optical mode at Γ is 68 cm⁻¹, with 98% of its kinetic energy on Y (73% on Y2 and 25% on Y1); and the lowest mode of the waves that double the cell, at q = (0, 1/2, 1/2), is 70 cm⁻¹, with 98% of its kinetic energy on Y (72% on Y2 and 25% on Y1). A mode can be low because its atoms are heavy, so these shares needn't show which atom is held most loosely.", "At 600 K its phonons are strongly damped. Heat then also shifts their frequencies, which is left out, and can change the value by a third or more.", "A separate calculation of its harmonic spectrum, by frozen waves, found no imaginary mode at its own wavevectors."]}, "run_times": {"this_property": ["Drawing of randomly displaced supercells: 2 s on 4 vCPUs (AMD EPYC).", "r²SCAN single point, 42 runs: from 6 s (110 atoms, 2 k-points) to 31 s (110 atoms, 2×2×2 k-mesh) on 16 vCPUs, summing to 10 min.", "r²SCAN single point, 26 runs: from 17 s to 26 s (both of those: 88 atoms, 2 k-points) on 4 vCPUs (AMD EPYC), summing to 9.2 min.", "r²SCAN DFPT permittivity and Born charges with their ground state (22 atoms, 45 k-points, further k-points of its own for the field's response): 20 s on 16 vCPUs (AMD EPYC).", "phono3py and FourPhonon, phonon Boltzmann transport with three-phonon scattering and randomly sampled four-phonon processes, after a fit of force constants to given forces (22 atoms, 250 three-phonon q-points): 4.7 min on 16 vCPUs (AMD EPYC).", "Together these used 4.7 vCPU-hours."]}}